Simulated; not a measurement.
{"formula": "NiCoPdS4", "space_group": "Imma", "property": "optical response and colour of a metal", "method": {"name": "r²SCAN", "program": "dft", "known_error": "In our tests on 21 metals, its reflectance near 633 nm missed the measured one by 4 percentage points in the median, but by 19 to 28 in copper, TiN and AuAl₂, and in an earlier test by 38 in VN."}, "notes": ["The spectrum is that of independent particles, without local fields or spin–orbit coupling. The free electrons' damping isn't calculated, but taken as 0.1 eV. The transitions between bands are smeared by 0.1 eV, and their lifetimes, which would smooth peaks and dips, are left out.", "A reflectance is a flat surface's at normal incidence, and the colour is that of its mirror reflection in daylight. They and ε are means over polarisations. The film is free-standing and has that mean ε, and the sunlight is AM1.5G. The sphere is far smaller than the wavelength, and a value for a range is a mean over photon energy.", "The lowest plasmon is taken as the first energy at which ε₁ rises through zero with an ε₂ under 2, or under 5 if that zero is sharp. The strongest peak of energy loss can lie far higher."], "structure": {"cell": {"a": 6.706, "b": 6.844, "c": 9.568}, "sites": [["Ni", "4a", 0, 0, 0], ["Co", "4c", 0.25, 0.25, 0.25], ["Pd", "4e", 0, 0.25, 0.628], ["S", "8h", 0, 0.0322, 0.2371], ["S", "8i", 0.2231, 0.25, 0.016]], "relaxed_in": "r²SCAN", "starting_structure": "a calculated one from the Alexandria database"}, "values": {"unscreened_plasma_energy_of_free_electrons_eV": 3.16, "polarisation_of_plasmon_and_onset": "none, as they are those of the mean ε", "lowest_plasmon_eV": 5.13, "interband_onset_eV": null, "reflectance_percent": {"450 nm": 46, "550 nm": 50, "633 nm": 49, "650 nm": 49}, "permittivity_at_633_nm": {"ε1": 2.7, "ε2": 17}, "interband_ε2": {"0.5 eV": 36, "0.75 eV": 26, "1 eV": 23, "1.25 eV": 23, "1.5 eV": 21, "2 eV": 17, "3 eV": 13, "5 eV": 3.3}, "colour_CIELAB": {"L*": 76, "a*": -2, "b*": 3, "C*": 3}, "sunlight_absorbed_by_an_opaque_piece_percent": 48, "daylight_through_a_10_nm_film_percent": 27, "width_of_hyperbolic_range_eV": 0.0, "absorption_of_a_small_sphere_in_water_um2_per_um3": {"400 to 700 nm": 17, "700 to 1350 nm": 5.7}, "mean_interband_ε2_from_800_to_2500_nm": 26}, "ground_state": {"method": "r²SCAN", "program": "dft", "energy_above_hull_meV_per_atom": 33, "magnetic_order": "none"}, "notes_on_the_results": {"notes": ["The free electrons' plasma energy is 3.16 eV (3.2 along a, 3.2 along b and 3.1 along c). The mean ε₁ first rises through zero at 0.77 eV, but with an ε₂ of 28 that is too damped to count as a plasmon. The lowest zero that is sharp, or has little loss, is the plasmon at 5.13 eV. By axis, the lowest plasmons are: 5.14 eV (a zero at 0.42 eV is too damped) along a, 5.14 eV (a zero at 0.71 eV is too damped) along b and 5.11 eV (a zero at 0.69 eV is too damped) along c.", "Up to 8 eV, the mean ε₂ of the transitions between bands has local peaks of 37 at 0.6 eV and 5.5 at 7.4 eV. It is already over 1 at 0.3 eV, the lowest energy that is looked at, so no onset is given. A clear window, in which it stays under 1 just above the plasmon, is looked for only where the plasmon lies under 5 eV.", "At 633 nm, by axis, ε is −0.69 + 18i along a, 3.3 + 16i along b and 5.4 + 17i along c. Depending on the polarisation, it reflects 53% along a, 47% along b and 47% along c, a contrast of 6 points.", "Between 0.5 and 5 eV, a small sphere of it in water absorbs with its most prominent peak at 4.80 eV, where its cross-section for each volume is 97 μm² per μm³ and ε is −1.9 + 3.5i for the polarisation that absorbs most. The sphere's plasmon needs ε₁ near −3.5 and a small ε₂.", "From 1.79 eV to 3.25 eV, ε₁ is negative for one polarisation and positive for another, and that is the widest of several such stretches. But to count as hyperbolic it has to be larger in size than ε₂ in both, and no such range is 0.05 eV wide. Within that stretch it comes nearest at 2.79 eV, where ε is −1.8 + 11i along a, 2.0 + 13i along b and 1.3 + 15i along c."]}, "run_times": {"this_property": ["r²SCAN single point with independent-particle optics (14 atoms, 300 k-points, 150-point k-mesh for the optics, 175 bands, k·p interpolation between the k-points): 2.1 min on 4 vCPUs (AMD EPYC)."]}}